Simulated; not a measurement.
{"formula": "Ni3Sn5Sb", "space_group": "P2/m", "property": "Mössbauer parameters", "of": {"nucleus": "119Sn"}, "method": {"name": "r²SCAN", "program": "dft", "known_error": "In our tests its isomer shifts missed 27 measured ones by 0.12 mm/s on average, and its splittings were typically a quarter off, and too large for tin(II)."}, "notes": ["The parameters are for atoms at rest. Velocities are for the γ ray of 23.87 keV. The splitting has the sign of eQVzz, for the excited level's tabulated quadrupole moment Q of −132 mb (Stone, IAEA, INDC(NDS)-0833, 2021). A site's number counts its element's sites in the structure's order.", "The isomer shift is against CaSnO₃ or SnO₂, from the density at the nucleus by a straight line that is fitted to the measured shifts of 27 sites. How well it ranks similar crystals hasn't been tested.", "Spin–orbit coupling is left out, which can move the gradients at and beside Sn and Sb. In our tests it moved some heavy elements' by next to nothing, and Bi's in Bi₂Se₃ by over half.", "The remaining notes are on the crystal's structure and ground state.", "r²SCAN puts grey tin, the reference for Sn, about 0.1 eV per atom too far below white tin, the metal (against the real difference in Mehl et al., arXiv:2010.07168). So a metal's formation energy can be about 0.1 eV too high for each Sn atom, as our fit to measured intermetallics also finds, with a wide scatter. That changes its energy above the hull only where elemental Sn is a competing phase."], "structure": {"cell": {"a": 6.385, "b": 3.405, "c": 17.2, "beta": 90.9}, "sites": [["Ni", "1a", 0, 0, 0], ["Ni", "1h", 0.5, 0.5, 0.5], ["Ni", "2m", 0.0036, 0, 0.6701], ["Ni", "2n", 0.4934, 0.5, 0.8314], ["Sn", "2m", 0.3491, 0, 0.5942], ["Sn", "2m", 0.3534, 0, 0.9298], ["Sn", "2m", 0.3588, 0, 0.2638], ["Sn", "2n", 0.1461, 0.5, 0.4281], ["Sn", "2n", 0.1487, 0.5, 0.0982], ["Sb", "2n", 0.1358, 0.5, 0.7671]], "relaxed_in": "r²SCAN", "starting_structure": "a calculated one from the Alexandria database"}, "values": {"sites": {"Sn1": {"isomer_shift_mm_per_s": 2.33, "quadrupole_splitting_mm_per_s": 1.56, "Vzz_1e21_V_per_m2": -17.8, "asymmetry": 0.59, "Vzz_axis": "at 43° to its shortest bond (to Ni)"}, "Sn2": {"isomer_shift_mm_per_s": 2.31, "quadrupole_splitting_mm_per_s": 1.47, "Vzz_1e21_V_per_m2": -17.1, "asymmetry": 0.48, "Vzz_axis": "at 22° to its shortest bond (to Ni)"}, "Sn3": {"isomer_shift_mm_per_s": 2.34, "quadrupole_splitting_mm_per_s": 1.5, "Vzz_1e21_V_per_m2": -16.7, "asymmetry": 0.72, "Vzz_axis": "at 42° to its shortest bond (to Ni)"}, "Sn4": {"isomer_shift_mm_per_s": 2.29, "quadrupole_splitting_mm_per_s": 1.58, "Vzz_1e21_V_per_m2": -18.3, "asymmetry": 0.48, "Vzz_axis": "at 20° to its shortest bond (to Ni)"}, "Sn5": {"isomer_shift_mm_per_s": 2.21, "quadrupole_splitting_mm_per_s": 1.38, "Vzz_1e21_V_per_m2": -16.5, "asymmetry": 0.22, "Vzz_axis": "at 19° to its shortest bond (to Ni)"}}, "mean_isomer_shift_mm_per_s": 2.3}, "ground_state": {"method": "r²SCAN", "program": "dft", "energy_above_hull_meV_per_atom": 77, "magnetic_order": "none"}, "notes_on_the_results": {"notes": ["By Löwdin's projections, Sn1's valence shell holds 1.60 s and 2.54 p electrons, of which the p orbital along the axis of Vzz holds 0.98 electrons, and the two across it 0.78 each on average; Sn2's valence shell holds 1.60 s and 2.55 p electrons, of which the p orbital along the axis of Vzz holds 0.98 electrons, and the two across it 0.79 each on average; Sn4's valence shell holds 1.60 s and 2.55 p electrons, of which the p orbital along the axis of Vzz holds 0.98 electrons, and the two across it 0.79 each on average. These counts move charge from anions to cations, so they compare only between sites with like neighbours, and to about 0.03 electron. In our tests such counts followed large changes of a gradient, but not always those of about 10%. In a few test crystals an s electron was worth about +3.6 mm/s of shift, and a p electron −0.4."]}, "run_times": {"this_property": ["r²SCAN single point with electric field gradients, 2 runs (18 atoms): 40 s (240 k-points) and 75 s (528 k-points) on 16 vCPUs (Intel Xeon).", "r²SCAN single point (18 atoms, 224 k-points): 70 s on 16 vCPUs (Intel Xeon).", "Together these used 49 vCPU-minutes."]}}